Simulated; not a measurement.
{"formula": "CuMn2Fe3(PO4)6", "space_group": "P1", "property": "Bader charges", "method": {"name": "r²SCAN+U (U = 3 eV on Cu, 1.7 eV on Mn and 2.5 eV on Fe), with Bader's analysis of the density", "program": "our DFT code", "known_error": "In our tests on over 100 crystals, our DFT code's and VASP's mean charges of an element differed by 0.01 e in the median, and by about 0.3 e at most, in perchlorates, where our DFT code's match a calculation with all the electrons."}, "notes": ["Sites are numbered by element in the order of the structure's list, and are given only where an element's atoms differ by 0.05 e or more.", "A Bader charge is not an oxidation state: in a salt it's usually smaller, and in an alloy it also counts how the atoms share the space.", "Our own script averages the atoms' charges, and gives any maximum of the density on a bond between two like atoms of a non-metal or metalloid to those atoms.", "The remaining notes are on the crystal's structure and ground state.", "In our tests on ten oxides and oxychlorides of divalent Cu, the gap in r²SCAN with a U missed measured ones by 0.4 eV on average, and was from 1.0 too narrow to 0.4 too wide.", "r²SCAN+U can choose the wrong magnetic order, or give one to a crystal that really has none.", "Where Cu is beyond divalent, the gap and the moments can be false: r²SCAN with a U gave both to LaCuO₃, whose films are paramagnetic metals (Wang et al., arXiv:2504.07369, 2025).", "With a U, an order of the d orbitals can distort a crystal far more than it really does."], "caution": "The crystal's structure or ground state is in some doubt; see the notes after the results.", "values": {"mean_charges_e": {"Cu": 1.56, "Mn": 1.94, "Fe": 2.04, "P": 3.9, "O": -1.46}, "charges_of_unlike_sites_e": {"O1": -1.38, "O2": -1.48, "O3": -1.42, "O4": -1.43, "O5": -1.45, "O6": -1.46, "O7": -1.44, "O8": -1.42, "O9": -1.42, "O10": -1.45, "O11": -1.5, "O12": -1.49, "O13": -1.49, "O14": -1.43, "O15": -1.5, "O16": -1.48, "O17": -1.36, "O18": -1.48, "O19": -1.49, "O20": -1.47, "O21": -1.49, "O22": -1.49, "O23": -1.47, "O24": -1.49}, "mean_basin_volumes_Å3": {"Cu": 8.1, "Mn": 9.1, "Fe": 7.6, "P": 2.8, "O": 14.8}}, "structure": {"cell": {"a": 8.193, "b": 8.202, "c": 8.536, "alpha": 93.49, "beta": 117.65, "gamma": 116.9}, "sites": [["Cu", "1a", 0, 0, 0], ["Mn", "1a", 0.3013, 0.364, 0.6637], ["Mn", "1a", 0.3021, 0.8674, 0.1614], ["Fe", "1a", 0.0038, 0.5068, 0.5007], ["Fe", "1a", 0.603, 0.2258, 0.8288], ["Fe", "1a", 0.6029, 0.7286, 0.3257], ["P", "1a", 0.0909, 0.9271, 0.6993], ["P", "1a", 0.0982, 0.4083, 0.915], ["P", "1a", 0.5067, 0.3204, 0.4146], ["P", "1a", 0.5149, 0.8047, 0.6331], ["P", "1a", 0.778, 0.1091, 0.1967], ["P", "1a", 0.8305, 0.6237, 0.1301], ["O", "1a", 0.0083, 0.7805, 0.103], ["O", "1a", 0.1055, 0.7636, 0.6287], ["O", "1a", 0.1327, 0.2552, 0.9867], ["O", "1a", 0.1357, 0.9291, 0.8964], ["O", "1a", 0.1452, 0.4229, 0.7562], ["O", "1a", 0.266, 0.6137, 0.074], ["O", "1a", 0.276, 0.1312, 0.7266], ["O", "1a", 0.3288, 0.5984, 0.6015], ["O", "1a", 0.3417, 0.1163, 0.2568], ["O", "1a", 0.4616, 0.3073, 0.5742], ["O", "1a", 0.4702, 0.8063, 0.4376], ["O", "1a", 0.475, 0.4753, 0.3454], ["O", "1a", 0.5087, 0.9685, 0.7138], ["O", "1a", 0.5964, 0.952, 0.2221], ["O", "1a", 0.6371, 0.4722, 0.934], ["O", "1a", 0.6582, 0.1877, 0.0636], ["O", "1a", 0.7214, 0.8095, 0.77], ["O", "1a", 0.7351, 0.366, 0.4861], ["O", "1a", 0.7398, 0.7049, 0.2068], ["O", "1a", 0.8683, 0.0233, 0.1254], ["O", "1a", 0.8711, 0.3654, 0.8418], ["O", "1a", 0.8794, 0.9103, 0.5618], ["O", "1a", 0.956, 0.5518, 0.2684], ["O", "1a", 0.9688, 0.2598, 0.3955]], "relaxed_in": "r²SCAN+U (U = 3 eV on Cu, 1.7 eV on Mn and 2.5 eV on Fe)", "starting_structure": "a calculated one from the Materials Project"}, "ground_state": {"method": "r²SCAN+U", "program": "our DFT code", "energy_above_hull_meV_per_atom": 86, "magnetic_order": "ferrimagnetic"}, "notes_on_the_results": {"notes": ["The remaining notes are on the crystal's structure and ground state.", "The crystal's relaxation began in space group R3 with 36 atoms in the primitive cell, and didn't keep that symmetry."]}, "run_times": {"this_property": ["Our DFT code, r²SCAN+U single point with Bader charges (72 atoms, 64 k-points, spin-polarised): 30 min on 16 vCPUs (AMD EPYC)."]}}